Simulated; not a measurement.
{"formula": "Y3NS2", "space_group": "Immm", "property": "optical response and colour of a metal", "method": {"name": "r²SCAN", "program": "dft", "known_error": "In our tests on 21 metals, its reflectance near 633 nm missed the measured one by 4 percentage points in the median, but by 19 to 28 in copper, TiN and AuAl₂, and in an earlier test by 38 in VN."}, "notes": ["The spectrum is that of independent particles, without local fields or spin–orbit coupling. The free electrons' damping isn't calculated, but taken as 0.1 eV. The transitions between bands are smeared by 0.1 eV, and their lifetimes, which would smooth peaks and dips, are left out.", "A reflectance is a flat surface's at normal incidence, and the colour is that of its mirror reflection in daylight. They and ε are means over polarisations. The film is free-standing and has that mean ε, and the sunlight is AM1.5G. The sphere is far smaller than the wavelength, and a value for a range is a mean over photon energy. The dip is the lowest clear local minimum from 390 to 750 nm, and its place is only rough.", "The lowest plasmon is taken as the first energy at which ε₁ rises through zero with an ε₂ under 2, or under 5 if that zero is sharp. The strongest peak of energy loss can lie far higher."], "values": {"unscreened_plasma_energy_of_free_electrons_eV": 5.13, "least_unscreened_plasma_energy_over_polarisations_eV": 4.07, "polarisation_of_plasmon_and_onset": "along b", "lowest_plasmon_eV": 2.41, "interband_onset_eV": null, "width_of_clear_window_above_plasmon_eV": 0.0, "reflectance_percent": {"450 nm": 10, "550 nm": 33, "633 nm": 56, "650 nm": 60}, "permittivity_at_633_nm": {"ε1": -2.7, "ε2": 3.0}, "dip_in_reflectance": {"wavelength_nm": 430, "reflectance_percent": 9}, "interband_ε2": {"0.5 eV": 16, "0.75 eV": 5.2, "1 eV": 3.8, "1.25 eV": 8.0, "1.5 eV": 4.1, "2 eV": 2.6, "3 eV": 1.6, "5 eV": 4.8}, "plasmonic_quality_−ε1/ε2_at_633_nm": 0.9, "colour_CIELAB": {"L*": 65, "a*": 15, "b*": 45, "C*": 48}, "sunlight_absorbed_by_an_opaque_piece_percent": 43, "daylight_through_a_10_nm_film_percent": 76, "width_of_hyperbolic_range_eV": 0.0, "absorption_of_a_small_sphere_in_water_um2_per_um3": {"400 to 700 nm": 37, "700 to 1350 nm": 12}, "mean_interband_ε2_from_800_to_2500_nm": 6.9}, "structure": {"cell": {"a": 3.658, "b": 5.365, "c": 11.578}, "sites": [["Y", "2a", 0, 0, 0], ["Y", "4i", 0, 0, 0.3604], ["N", "2d", 0.5, 0, 0.5], ["S", "4j", 0.5, 0, 0.1751]], "relaxed_in": "r²SCAN", "starting_structure": "a calculated one from the Alexandria database"}, "ground_state": {"method": "r²SCAN", "program": "dft", "energy_above_hull_meV_per_atom": 67, "magnetic_order": "none"}, "notes_on_the_results": {"notes": ["The free electrons' plasma energy is 5.13 eV (5.3 along a, 5.8 along b and 4.1 along c). The plasmon is given for light polarised along b, where the crystal conducts best. With the transitions between bands, the lowest plasmon lies at 2.41 eV, where that polarisation's ε₁ rises through zero and ε₂, with the free electrons' part, is 1.5. By axis, the lowest plasmons are: 2.43 eV along a, 2.41 eV along b and none under 8 eV (a zero at 1.04 eV is too damped) along c.", "Up to 8 eV, the mean ε₂ of the transitions between bands has a local peak of 8.1 at 1.2 eV. For light polarised along b, the ε₂ of the transitions between bands is already over 1 at 0.3 eV, the lowest energy that is looked at, so no onset is given. But it falls under 1 higher up. Counting only energies below 5 eV, it stays there longest from 0.92 eV, and that stretch ends at 1.80 eV. It is over 1 at the plasmon, so no clear window, in which it would stay under 1, opens there.", "At 633 nm, by axis, ε is −3.5 + 2.1i along a, −2.7 + 1.8i along b and −2.0 + 5.3i along c. Depending on the polarisation, it reflects 65% along a, 61% along b and 42% along c, a contrast of 23 points.", "Between 0.5 and 5 eV, a small sphere of it in water absorbs with its most prominent peak at 1.93 eV, where its cross-section for each volume is 80 μm² per μm³ and ε is −3.0 + 1.7i for the polarisation that absorbs most. The sphere's plasmon needs ε₁ near −3.5 and a small ε₂.", "From 7.83 eV to 8 eV, the highest that is looked at, ε₁ is negative for one polarisation and positive for another, and that is the widest of several such stretches. But to count as hyperbolic it has to be larger in size than ε₂ in both, and no such range is 0.05 eV wide. Within that stretch it comes nearest at 7.99 eV, where ε is 0.94 + 6.8i along a, −0.10 + 6.9i along b and 0.94 + 7.5i along c."]}, "run_times": {"this_property": ["r²SCAN single point with independent-particle optics (6 atoms, 540 k-points, 270-point k-mesh for the optics, 76 bands, k·p interpolation between the k-points): 70 s on 4 vCPUs (Intel Xeon)."]}}